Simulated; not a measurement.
{"formula": "SnN2Se2", "space_group": "C2/m", "property": "dielectric response", "method": {"name": "r²SCAN perturbation theory for the field, and r²SCAN+rVV10 finite displacements for the vibrations, at 0 K", "program": "dft", "known_error": "In our tests against measurements, in r²SCAN, electronic permittivities of main-group and closed-shell compounds were typically 4% too high (65 crystals), and static ones under 20 were 4% off (85, mostly measured at room temperature)."}, "notes": ["In our tests on crystals that have gaps under 1.5 eV and no Pb or Bi, the electronic permittivity was up to 40% off.", "The indices and the reflectance, at normal incidence, hold well below the gap and above the vibrations, and the polarisability is by Clausius and Mossotti's relation. A single permittivity is a mean over directions, and the single index and the reflectance follow from the mean electronic permittivity. The principal indices are listed lowest first, and the birefringence is their spread.", "Tensors have x along a and y in the plane of a and b, and a Born tensor is that of the atom at its site's listed position, with a row for each direction of the field.", "The listed frequencies are harmonic, at Γ and transverse, with each degenerate set given once. Stability away from Γ wasn't calculated.", "The values leave out spin–orbit coupling."], "caution": "Some of these results are doubtful; see the notes after them.", "values": {"static_permittivity": 9.67, "electronic_permittivity": 5.33, "ionic_permittivity": 4.34, "refractive_index": 2.31, "principal_refractive_indices": [1.723, 2.55, 2.552], "birefringence": 0.828, "reflectance_below_the_gap": 0.156, "electronic_polarisability_Å3_per_formula_unit": 17.4, "static_permittivity_tensor": [[13.0, 0, -0.08], [0, 12.9, 0], [-0.08, 0, 3.09]], "electronic_permittivity_tensor": [[6.51, 0, -0.05], [0, 6.5, 0], [-0.05, 0, 2.97]], "born_charges_e": [{"site": "Sn", "mean": 3.6, "tensor": [[4.93, 0, -0.02], [0, 4.93, 0], [0, 0, 0.96]]}, {"site": "N", "mean": -0.02, "tensor": [[-0.02, 0, 0.01], [0, -0.01, 0], [0.02, 0, -0.03]]}, {"site": "Se", "mean": -1.78, "tensor": [[-2.44, 0, 0], [0, -2.46, 0], [-0.02, 0, -0.45]]}], "infrared_active_frequencies_cm-1": [32, 44, 73, 150, 150, 260], "permittivity_that_each_adds": [0.06, 0.02, 0.01, 2.12, 2.11, 0.03], "other_optical_frequencies_cm-1": [88, 112, 114, 117, 191, 2399], "highest_polar_longitudinal_frequency_cm-1": 263}, "structure": {"cell": {"a": 6.612, "b": 3.814, "c": 9.873, "beta": 97.88}, "sites": [["Sn", "2a", 0, 0, 0], ["N", "4i", 0.0544, 0, 0.463], ["Se", "4i", 0.3662, 0, 0.1611]], "relaxed_in": "r²SCAN+rVV10", "starting_structure": "a calculated one from the Alexandria database"}, "ground_state": {"method": "r²SCAN+rVV10", "program": "dft", "energy_above_hull_meV_per_atom": 16, "magnetic_order": "none"}, "notes_on_the_results": {"notes": ["Light that passes straight through the layers has indices of 2.550 and 2.551, which differ by 0.001. The least direct gap is only 1.41 eV in r²SCAN+rVV10, whose gaps are usually too narrow, so the electronic permittivity and the figures that grow with it may be too large. In our tests r²SCAN's ε∞ was 7% above measurement in GaAs, but 29% in Cu₂O, whose band edge has d states.", "For a field straight across the layers the static permittivity is 3.09. Of the 4.34 that the ions add to the mean permittivity, 2.12 comes from the vibration at 150 cm⁻¹ (kinetic energy 56% Sn and 44% Se) and 2.11 from that at 150 cm⁻¹ (57% Sn and 43% Se). The polar vibrations' mean frequency, weighted by what each adds and taken over inverse squares, is 150 cm⁻¹. That leaves out those under 150 cm⁻¹, which together add only 0.09.", "The lowest optical vibration's kinetic energy is 91% N, and the highest one's 100% N.", "The lowest vibration at Γ, at 32 cm⁻¹, is too near zero to tell whether the crystal would distort.", "The structure's symmetry forbids piezoelectricity.", "The remaining notes are on the crystal's structure and ground state.", "At its size, the gap in r²SCAN+rVV10 is typically 20 to 40% too narrow, by our tests, and can be under half the real one."]}, "run_times": {"this_property": ["r²SCAN+rVV10 finite-difference Γ-point phonons with their ground state (5 atoms, 192 k-points): 32 s on 16 vCPUs (AMD EPYC).", "r²SCAN DFPT permittivity and Born charges with their ground state (5 atoms, 192 k-points, 720-point k-mesh for the density and further k-points of its own for the field's response): 48 s on 16 vCPUs (AMD EPYC).", "Together these used 21 vCPU-minutes."]}}